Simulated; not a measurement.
{"formula": "C2H7AsO2", "space_group": "C2/c", "property": "spin–orbit splittings at the band edges", "method": {"name": "r²SCAN with spin–orbit coupling", "program": "dft", "known_error": "In our tests on 11 semiconductors with no atom heavier than tellurium, r²SCAN's split-off energies were typically 5% under the measured ones (in Carrier and Wei, arXiv:cond-mat/0403409), while its gaps are usually too narrow, and its spin splittings have had only one test against measurement (Sakano et al., arXiv:1205.3005)."}, "notes": ["The bands, and so the gap, were made self-consistent with spin–orbit coupling, with no atom moved.", "The crystal has an inversion, which with time reversal keeps every level twofold, so no band's spins are split.", "Coordinates of k are in the reciprocal axes of the conventional cell.", "The remaining notes are on the crystal's structure and ground state.", "In a crystal of molecules, the gap in r²SCAN+rVV10 was typically 35 to 45% narrower than by G₀W₀ in our tests."], "structure": {"cell": {"a": 15.417, "b": 6.334, "c": 11.311, "beta": 126.17}, "sites": [["C", "8f", 0.0869, 0.1571, 0.4534], ["C", "8f", 0.1137, 0.2931, 0.7441], ["H", "8f", 0.0012, 0.1931, 0.3881], ["H", "8f", 0.0278, 0.3244, 0.6767], ["H", "8f", 0.1014, -0.0071, 0.4894], ["H", "8f", 0.1202, 0.1892, 0.3926], ["H", "8f", 0.1322, 0.131, 0.7839], ["H", "8f", 0.1572, 0.3159, 0.1398], ["H", "8f", 0.1571, 0.4043, 0.8348], ["As", "8f", 0.1609, 0.3319, 0.6231], ["O", "8f", 0.1246, 0.4148, 0.0509], ["O", "8f", 0.2058, 0.1948, 0.28]], "relaxed_in": "r²SCAN+rVV10", "starting_structure": "a measured one from the Crystallography Open Database"}, "values": {"r²SCAN_gap_without_the_coupling_eV": 5.45, "r²SCAN_gap_with_the_coupling_eV": 5.45, "valence_top_at": "near k = (0, 0.28, 0)", "conduction_bottom_at": "Γ", "valence_spin_splitting_meV": 0, "valence_spin_splitting_coefficient_α_eV_Å": 0, "conduction_spin_splitting_meV": 0, "conduction_spin_splitting_coefficient_α_eV_Å": 0}, "ground_state": {"method": "r²SCAN+rVV10", "program": "dft", "energy_above_hull_meV_per_atom": 133, "magnetic_order": "none"}, "notes_on_the_results": {"notes": ["Without the coupling, neither edge is a threefold level that lies clear of the other bands, so no split-off energy is given."]}, "run_times": {"this_property": ["r²SCAN single point, 2 runs (48 atoms): 5 s (24 k-points) and 12 s (100 k-points) on 16 vCPUs (AMD EPYC).", "r²SCAN single point with band energies, 2 runs (48 atoms, 24 k-points): 6 s (bands at 15 k-points) and 13 s (bands at 65 k-points) on 16 vCPUs (AMD EPYC).", "r²SCAN+SOC single point with band energies (48 atoms, 24 k-points, with a search for the band edges over many further k-points): 15 s on 16 vCPUs (AMD EPYC).", "Together these used 14 vCPU-minutes."]}}